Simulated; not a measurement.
{"formula": "La2Ni3AgAs4", "space_group": "P-4m2", "property": "plasma frequency and Fermi velocity", "method": {"name": "r²SCAN", "program": "The DFT code and BoltzTraP2 26.3.1", "known_error": "In our tests on 28 metals, its plasma frequencies missed the measured ones by 13% in the median and were mostly too high, most of all in the magnets Fe and FeSn, at 1.7 and 2.6 times the measured."}, "notes": ["BoltzTraP2 interpolated the bands from 1792 irreducible k-points. The sums over the Fermi surface are at 300 K, without spin–orbit coupling. The plasma frequency is Drude's, unscreened. All electrons are taken to have one mean free path λ, which isn't calculated. Correlations that make electrons heavier are left out."], "structure": {"cell": {"a": 4.325, "c": 9.666}, "sites": [["La", "2g", 0, 0.5, 0.2572], ["Ni", "1a", 0, 0, 0], ["Ni", "2g", 0, 0.5, 0.6064], ["Ag", "1b", 0.5, 0.5, 0], ["As", "1c", 0.5, 0.5, 0.5], ["As", "1d", 0, 0, 0.5], ["As", "2g", 0, 0.5, 0.8545]], "relaxed_in": "r²SCAN", "starting_structure": "a calculated one from the Alexandria database"}, "values": {"plasma_frequency_eV": 3.13, "rms_fermi_velocity_1e5_m_per_s": 4.17, "resistivity_times_mean_free_path_1e-16_ohm_m2": 22.7, "lowest_plasma_frequency_eV": 2.63, "highest_plasma_frequency_eV": 3.35, "resistivity_times_mean_free_path_along_best_axis_1e-16_ohm_m2": 19.3, "resistivity_times_mean_free_path_along_worst_axis_1e-16_ohm_m2": 34.7}, "ground_state": {"method": "r²SCAN", "program": "dft", "energy_above_hull_meV_per_atom": 55, "magnetic_order": "none"}, "notes_on_the_results": {"notes": ["The plasma frequency is 3.35 eV in the ab plane and 2.63 along c, with a root mean square of 3.13. On their own k-mesh, these sums have 0.39 states per eV and atom at the Fermi level.", "The resistivity times λ is 19.3 × 10⁻¹⁶ Ω m² in the ab plane and 34.7 along c, with a harmonic mean of 22.7."]}, "run_times": {"this_property": ["r²SCAN single point with band energies (10 atoms, 256 k-points, bands at 50 k-points): 42 s on 4 vCPUs (Intel Xeon).", "r²SCAN single point with band energies, 9 runs (10 atoms, 256 k-points): from 16 s (bands at 126 k-points) to 64 s (bands at 896 k-points) on 16 vCPUs, summing to 6.0 min.", "BoltzTraP2, band interpolation and Boltzmann transport, 5 runs (10 atoms, 6 bands): from 4 s (50 irreducible k-points) to 24 s (1,792 irreducible k-points) on 4 vCPUs (AMD EPYC), summing to 45 s.", "Together these used 1.7 vCPU-hours."]}}